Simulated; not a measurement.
{"formula": "LaBO3", "space_group": "Pnma", "property": "surface energy and band edges", "of": {"face": "(0 0 1)", "termination": "O, with La at 0.09 Å beneath it as cut"}, "method": {"name": "r²SCAN on a slab, with HSE06 for the band edges that are marked so", "program": "dft", "known_error": "In our tests on ten faces, ionisation energies were on average 0.4 eV off in HSE06 and 0.8 in r²SCAN, and up to 1.1 and 1.7 too low (MgO), and seven faces' affinities 0.3 and 0.4 eV off on average, and up to 0.9 and 1.2; the surface energy is untested."}, "notes": ["The band edges are the crystal's own, and leave out the face's states in the gap.", "The cut breaks 20.0 La–O (2.45 to 2.63 Å) bonds per nm², for the two new faces together.", "The slab is bare and stoichiometric. A learned potential (PET-OMat) chose its cut and starting positions, from which r²SCAN relaxed it, with its middle held. A reconstruction may have been missed.", "The remaining notes are on the crystal's structure and ground state.", "The gap in r²SCAN is typically 20 to 30% too narrow, by our tests."], "structure": {"cell": {"a": 5.864, "b": 5.116, "c": 8.266}, "sites": [["La", "4c", 0.2436, 0.25, 0.0845], ["B", "4c", 0.0825, 0.25, 0.7395], ["O", "4c", 0.0958, 0.25, 0.5742], ["O", "8d", 0.0869, 0.0183, 0.8236]], "relaxed_in": "r²SCAN", "starting_structure": "a measured one from the Crystallography Open Database", "slab": {"atoms": 60, "thickness_A": 24.8, "surface_cell": {"a": 5.12, "b": 5.86, "gamma": 90.0}}}, "values": {"surface_energy_J_per_m2": 1.05, "ionisation_energy_eV": 5.39, "electron_affinity_eV": 0.14, "ionisation_energy_hse06_eV": 6.11, "electron_affinity_hse06_eV": -0.57, "filled_surface_states_above_valence_top_eV": 0.21, "tensile_surface_stress_averaged_over_directions_N_per_m": 0.8, "outer_atoms_move_out_from_slab_middle_A": {"O": 0.06}}, "ground_state": {"method": "r²SCAN", "program": "dft", "energy_above_hull_meV_per_atom": 0, "magnetic_order": "none"}, "notes_on_the_results": {"notes": ["The slab's lowest empty level lies 0.5 eV below the crystal's conduction band. It isn't counted as a state of the face, since it is bound by under 0.7 eV, if at all, and so probably spreads into the vacuum."]}, "run_times": {"this_property": ["The learned potential PET-OMat, first guess at the structure, which DFT may not use (20 atoms): 12 s on 4 vCPUs (AMD EPYC).", "The learned potential PET-OMat, screening and relaxations of candidate slabs, 3 runs (at most 128 atoms): from 80 s (1 face) to 13 min (14 faces) on 16 vCPUs, summing to 16 min.", "r²SCAN relaxation in a fixed cell, 6 runs (cell with vacuum): from 17 s (40 atoms, 12 k-points, 7 steps) to 57 s (100 atoms, 8 k-points, 6 steps) on 16 vCPUs (AMD EPYC), summing to 3.1 min.", "r²SCAN single point, 7 runs (cell with vacuum): from 12 s (60 atoms, 6 k-points) to 37 s (100 atoms, 8 k-points) on 16 vCPUs (AMD EPYC), summing to 2.4 min.", "r²SCAN single point, 5 runs: from 9 s (20 atoms, 60 k-points) to 24 s (40 atoms, 6 k-points, cell with vacuum) on 4 vCPUs (AMD EPYC), summing to 74 s.", "r²SCAN single point with band energies, 3 runs (cell with vacuum): from 40 s (60 atoms, 16 k-points, bands at 28 k-points) to 72 s (100 atoms, 8 k-points, bands at 18 k-points) on 16 vCPUs (AMD EPYC), summing to 2.6 min.", "r²SCAN single point with band energies, 2 runs (20 atoms, bands at 1 k-point): 7 s (24 k-points) and 8 s (36 k-points) on 4 vCPUs (AMD EPYC).", "HSE06 single point with band energies (20 atoms, 24 k-points, bands at 5 k-points): 19 s on 16 vCPUs (AMD EPYC).", "HSE06 single point, 3 runs (cell with vacuum): from 5.1 min (40 atoms, 9 k-points) to 58 min (60 atoms, 6 k-points) on 16 vCPUs (AMD EPYC), summing to 70 min.", "Together these used 25 vCPU-hours.", "These runs were for 3 cuts of its faces together."]}}